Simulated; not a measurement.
{"formula": "LaHf2Fe9", "space_group": "R-3m", "property": "magnetic ground state among collinear orders", "method": {"name": "r²SCAN", "program": "dft", "known_error": "On metals of V to Ni other than oxides and halides in our tests, it told rightly whether a magnet has a net moment or is an antiferromagnet in 82 of 96, made strong magnets' net moments 14% too large on average, and gave moments to 13 of 22 that have no magnetic order. Its competing phases and elements may have used any of our builds. Put on one zero, their energies agreed within 0.13 meV per atom in nine of ten, but about one magnetic run in fifty ended in another state."}, "notes": ["The moments are spins alone, and a site's is that within a sphere whose radius is about 0.4 of its atom's shortest bond.", "A label such as Fe1 counts that element's sites, in the structure's order.", "The values with spin–orbit coupling rest on a further run, with no atom moved and the spins started along c. All the others leave it out.", "Moments that are too large can reverse the polarisation's sign, as they do in iron.", "r²SCAN puts the magnetic metals Cr, Fe and Co too low in energy beside many of their compounds, so one that has been made can seem unstable, most of all where that element is among its competing phases.", "In our tests r²SCAN made most magnetic metals' net moments too large, a few by over half. A weak moment can be several times too large, and even a large one may not be real."], "caution": "Some of these results are doubtful; see the notes after them.", "values": {"magnetic_order": "ferrimagnetic", "kind_of_order_is_decided_in_this_method": true, "net_moment_μB_per_formula_unit": 18.64, "magnetisation_T": 1.22, "site_moments_μB": {"La": -0.3, "Hf": -0.65, "Fe1": 2.32, "Fe2": 2.72, "Fe3": 2.55}, "spin_polarisation_at_fermi_level_percent": -46, "with_spin_orbit": {"sizes_of_spin_moments_μB": {"La": 0.31, "Hf": 0.65, "Fe": {"from": 2.3, "to": 2.71}}, "net_spin_moment_μB_per_formula_unit": 18.5}, "without_it_on_the_same_k_points": {"sizes_of_spin_moments_μB": {"La": 0.31, "Hf": 0.65, "Fe": {"from": 2.3, "to": 2.71}}, "net_spin_moment_μB_per_formula_unit": 18.47}, "list_of_orders": [{"order": "parallel spins on Fe1, Fe2 and Fe3 with Hf opposed", "energy_meV_per_magnetic_atom": 0}, {"order": "spins opposed in none of the Fe1–Fe3 pairs at 2.44 Å, none of the Fe2–Fe3 pairs at 2.54 Å and all at 2.56 Å", "energy_meV_per_magnetic_atom": 91}, {"order": "spins opposed in none of the Fe1–Fe3 pairs at 2.44 Å, all of the Fe2–Fe3 pairs at 2.54 Å and none at 2.56 Å", "energy_meV_per_magnetic_atom": 100}, {"order": "spins opposed in all of the Fe1–Fe3 pairs at 2.44 Å, all of the Fe2–Fe3 pairs at 2.54 Å and none at 2.56 Å", "energy_meV_per_magnetic_atom": 276}]}, "structure": {"cell": {"a": 5.048, "c": 24.253}, "sites": [["La", "3a", 0, 0, 0], ["Hf", "6c", 0, 0, 0.1435], ["Fe", "3b", 0, 0, 0.5], ["Fe", "6c", 0, 0, 0.333], ["Fe", "18h", 0.1656, 0.8344, 0.2471]], "relaxed_in": "r²SCAN", "starting_structure": "a guess, made by putting other elements into a known structure and scaling its cell"}, "ground_state": {"method": "r²SCAN", "program": "dft", "energy_above_hull_meV_per_atom": 66}, "notes_on_the_results": {"notes": ["By their coarse meshes of k-points, the list's energies can be several meV off.", "The polarisation is averaged over about 0.1 eV, and is negative since it favours the minority spin.", "This is the lowest state found from 19 collinear starts. The list's distances and energies, per Fe, are from rougher runs with fewer k-points, on the structure relaxed from parallel spins. With the two compared states relaxed and with the full k-points, the best other state whose large spins aren't parallel lies 84 meV per Fe higher. The list leaves out further states, from +175 up."]}}